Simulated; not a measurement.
{"formula": "Sb6O13", "space_group": "Imm2", "property": "orbital make-up of the electronic states", "method": {"name": "r²SCAN, with Löwdin's projections of the states", "program": "our DFT code", "known_error": "In our tests on 61 crystals, our DFT code and VASP agreed within 0.05 eV on a centre and 1 point on a share nine times in ten, but another choice of orbitals often changes a share by 10 to 60% of itself, and typically moves a centre by 0.1 eV, or by 0.3 for an early metal's d and 0.7 for a metal's p."}, "notes": ["Our DFT code projects the states on free atoms' orbitals, made orthogonal by Löwdin's method, and our own script averages over energy, so counts and shares are approximate.", "A shell's centre is the mean energy of the middle 80% of its filled states, over all its element's atoms, and its marks are the means around their 10% and 90% points. Its count includes its share of the bonds, so a formally empty shell has one too.", "What a shell has below the lowest energy that is counted, as in the 2s bands of N, O and F, is left out, so its count can be short.", "Energies are from the valence-band top, and states are counted down to −12 eV, or −17 for Sb 5s. A shell may have gaps between its marks, so its centre is a mean and needn't be a level. Weight in a distant band can pull a mark far out, and the centre too.", "The shares of the highest filled and the lowest empty state are means over any states that are degenerate with them. Those within 0.3 eV can differ, since a flatter band nearby can outweigh that state.", "The rest of the states lies in shells that aren't named, such as most elements' outer s, or in no orbital, as between the atoms.", "These states are calculated without spin–orbit coupling, which would split Sb 5p.", "The remaining notes are on the crystal's structure and ground state.", "The gap in r²SCAN is typically 20 to 30% too narrow, by our tests."], "structure": {"cell": {"a": 7.235, "b": 7.259, "c": 10.422}, "sites": [["Sb", "4c", 0.2349, 0, 0], ["Sb", "4c", 0.25, 0, 0.4875], ["Sb", "4d", 0, 0.2528, 0.2416], ["O", "2a", 0, 0, 0.1686], ["O", "2a", 0, 0, 0.5546], ["O", "2a", 0, 0, 0.9115], ["O", "2b", 0, 0.5, 0.3063], ["O", "2b", 0, 0.5, 0.9224], ["O", "8e", 0.1908, 0.2884, 0.1069], ["O", "8e", 0.1959, 0.2081, 0.3678]], "relaxed_in": "r²SCAN", "starting_structure": "a calculated one from the Materials Project"}, "values": {"filled_shells": {"Sb 5s": {"electrons_per_atom": 1.0, "centre_eV": -7.29, "lower_mark_eV": -9.6, "upper_mark_eV": -1.0}, "Sb 5p": {"electrons_per_atom": 1.2, "centre_eV": -4.5, "lower_mark_eV": -6.9, "upper_mark_eV": -1.8}, "O 2p": {"electrons_per_atom": 5.0, "centre_eV": -2.73, "lower_mark_eV": -6.7, "upper_mark_eV": -0.6}}, "shares_within_0.3_eV_of_the_valence_band_top_percent": {"O 2p": 87, "Sb 5s": 7, "Sb 5p": 4, "the rest": 2}, "shares_within_0.3_eV_of_the_conduction_band_bottom_percent": {"Sb 5s": 46, "O 2p": 30, "Sb 5p": 7, "the rest": 17}, "shares_of_the_highest_filled_state_percent": {"O 2p": 61, "Sb 5s": 25, "Sb 5p": 11, "the rest": 2}, "shares_of_the_lowest_empty_state_percent": {"Sb 5s": 48, "O 2p": 29, "Sb 5p": 5, "the rest": 18}}, "ground_state": {"method": "r²SCAN", "program": "our DFT code", "energy_above_hull_meV_per_atom": 55, "magnetic_order": "none"}, "run_times": {"this_property": ["Our DFT code, r²SCAN single point with density of states (19 atoms, 5×5×5 k-mesh, 11×11×11 k-mesh for the density of states): 74 s on 16 vCPUs (AMD EPYC)."]}}